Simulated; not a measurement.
{"formula": "Sc5In6", "space_group": "Immm", "property": "electric field gradients and quadrupole couplings", "method": {"name": "r²SCAN", "program": "dft", "known_error": "In our tests on 74 crystals, none a known magnet or with a U, 83 quadrupole couplings lay typically 10% from the measured ones, but small ones can be far off, and in four salts with nearly degenerate d orbitals Fe's Mössbauer splittings were mostly 1.6 to 3 times too large."}, "notes": ["The gradients are for atoms at rest. Vzz is the tensor's principal value of largest size. A coupling is the size of eQVzz/h, for the isotope's tabulated quadrupole moment Q (Stone, IAEA, INDC(NDS)-0833, 2021). A site's number counts its element's sites in the structure's order.", "Spin–orbit coupling is left out, which can move the gradients at and beside In. In our tests it moved some heavy elements' by next to nothing, and Bi's in Bi₂Se₃ by over half.", "The gradients are those of the magnetic state, whose order, uneven filling of the orbitals or slight distortion can give a site a gradient or an asymmetry that the structure's symmetry forbids. Where it makes a site's atoms differ, the largest is given. An NQR line leaves out the hyperfine field of that order, which would split it."], "caution": "Some of these results are doubtful; see the notes after them.", "values": {"sites": {"Sc1": {"Vzz_1e21_V_per_m2": 1.64, "asymmetry": 1.0, "isotope": "45Sc", "quadrupole_coupling_size_MHz": 8.72, "highest_NQR_line_MHz": 1.67}, "Sc2": {"Vzz_1e21_V_per_m2": 0.61, "asymmetry": 0.4, "isotope": "45Sc", "quadrupole_coupling_size_MHz": 3.27, "highest_NQR_line_MHz": 0.688}, "Sc3": {"Vzz_1e21_V_per_m2": -0.5, "asymmetry": 0.4, "isotope": "45Sc", "quadrupole_coupling_size_MHz": 2.64, "highest_NQR_line_MHz": 0.556}, "In1": {"Vzz_1e21_V_per_m2": 11.2, "asymmetry": 0.18, "Vzz_axis": "along a", "isotope": "115In", "quadrupole_coupling_size_MHz": 209, "highest_NQR_line_MHz": 34.8}, "In2": {"Vzz_1e21_V_per_m2": 8.14, "asymmetry": 0.09, "Vzz_axis": "towards a neighbouring Sc", "isotope": "115In", "quadrupole_coupling_size_MHz": 152, "highest_NQR_line_MHz": 25.3}}}, "structure": {"cell": {"a": 4.958, "b": 7.019, "c": 14.78}, "sites": [["Sc", "2a", 0, 0, 0], ["Sc", "4i", 0, 0, 0.3201], ["Sc", "4j", 0.5, 0, 0.158], ["In", "4h", 0, 0.214, 0.5], ["In", "8l", 0, 0.27, 0.1565]], "relaxed_in": "r²SCAN", "starting_structure": "a calculated one from the Alexandria database"}, "ground_state": {"method": "r²SCAN", "program": "dft", "energy_above_hull_meV_per_atom": 67, "magnetic_order": "ferromagnetic", "kind_of_order_is_decided_in_this_method": false}, "notes_on_the_results": {"notes": ["By Löwdin's projections, In1's p orbital along the axis of Vzz holds 0.66 electrons, and the two across it 0.83 each on average; In2's p orbital along the axis of Vzz holds 0.73 electrons, and the two across it 0.86 each on average. These counts move charge from anions to cations, so they compare only between sites with like neighbours, and to about 0.03 electron. In our tests an imbalance of under 0.2 electron followed the gradient poorly.", "At Sc1, Sc2 and Sc3, a coarser mesh of k-points may change the gradient by up to a quarter, or by 0.04 × 10²¹ V/m² where it is small.", "Where the asymmetry is near 1, Vzz's sign and axis say little.", "The remaining notes are on the crystal's structure and ground state.", "The magnetic order is undecided, since the lowest states are too close to rank with confidence. DFT often gives a metal weak moments that the real one lacks, so this one's may not be real."]}, "run_times": {"this_property": ["r²SCAN single point with electric field gradients, 2 runs (11 atoms, spin-polarised): 35 s (360 k-points) and 64 s (960 k-points) on 16 vCPUs (AMD EPYC).", "r²SCAN single point (11 atoms, 480 k-points, spin-polarised): 46 s on 16 vCPUs (AMD EPYC).", "Together these used 39 vCPU-minutes."]}}